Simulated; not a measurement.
{"formula": "CaInGa4", "space_group": "P6/mmm", "property": "electric field gradients and quadrupole couplings", "method": {"name": "r²SCAN", "program": "dft", "known_error": "In our tests on 74 crystals, 83 quadrupole couplings of various elements lay typically 10% from the measured ones, and within 25% four times in five, though small ones can be far off."}, "notes": ["The gradients are for atoms at rest. Vzz is the tensor's principal value of largest size. A coupling is the size of eQVzz/h, for the isotope's tabulated quadrupole moment Q (Stone, IAEA, INDC(NDS)-0833, 2021).", "Spin–orbit coupling is left out, which can move the gradients at and beside In. In our tests it moved some heavy elements' by next to nothing, and Bi's in Bi₂Se₃ by over half."], "caution": "Some of these results are doubtful; see the notes after them.", "values": {"sites": {"Ca": {"Vzz_1e21_V_per_m2": -0.18, "asymmetry": 0.16, "isotope": "43Ca", "quadrupole_coupling_size_MHz": 0.182, "highest_NQR_line_MHz": 0.039}, "In": {"Vzz_1e21_V_per_m2": -1.61, "asymmetry": 0.08, "isotope": "115In", "quadrupole_coupling_size_MHz": 30.1, "highest_NQR_line_MHz": 5.01}, "Ga": {"Vzz_1e21_V_per_m2": 2.83, "asymmetry": 0.03, "Vzz_axis": "along c (towards a neighbouring Ga)", "isotope": "69Ga", "quadrupole_coupling_size_MHz": 11.7, "highest_NQR_line_MHz": 5.86}}}, "structure": {"cell": {"a": 4.636, "c": 6.628}, "sites": [["Ca", "1a", 0, 0, 0], ["In", "1b", 0, 0, 0.5], ["Ga", "4h", "1/3", "2/3", 0.2777]], "relaxed_in": "r²SCAN", "starting_structure": "a calculated one from the Alexandria database"}, "ground_state": {"method": "r²SCAN", "program": "dft", "energy_above_hull_meV_per_atom": 116, "magnetic_order": "none"}, "notes_on_the_results": {"notes": ["By Löwdin's projections, Ga's p orbital along the axis of Vzz holds 0.66 electrons, and the two across it 0.70 each on average. These counts move charge from anions to cations, so they compare only between sites with like neighbours, and to about 0.03 electron. In our tests an imbalance of under 0.2 electron followed the gradient poorly.", "At Ca and In, a coarser mesh of k-points may change the gradient by up to a quarter, or by 0.04 × 10²¹ V/m² where it is small.", "The remaining notes are on the crystal's structure and ground state.", "The crystal's relaxation began in space group Cmmm with 6 atoms in the primitive cell, and ended within 0.03 Å of the higher symmetry of space group P6/mmm."]}, "run_times": {"this_property": ["r²SCAN single point with electric field gradients (6 atoms, 3,300 k-points): 30 s on 16 vCPUs (Intel Xeon).", "r²SCAN single point with electric field gradients (6 atoms, 1,512 k-points): 44 s on 4 vCPUs (Intel Xeon).", "r²SCAN single point (6 atoms, 756 k-points): 27 s on 4 vCPUs (Intel Xeon).", "Together these used 13 vCPU-minutes."]}}